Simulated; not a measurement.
{"formula": "HfPd5As", "space_group": "P4/mmm", "property": "electric field gradients and quadrupole couplings", "method": {"name": "r²SCAN", "program": "dft", "known_error": "In our tests on 74 crystals, 83 quadrupole couplings of various elements lay typically 10% from the measured ones, and within 25% four times in five, though small ones can be far off."}, "notes": ["The gradients are for atoms at rest. Vzz is the tensor's principal value of largest size. A coupling is the size of eQVzz/h, for the isotope's tabulated quadrupole moment Q (Stone, IAEA, INDC(NDS)-0833, 2021). A site's number counts its element's sites in the structure's order.", "Spin–orbit coupling is left out, which can move the gradients at and beside Hf. In our tests it moved some heavy elements' by next to nothing, and Bi's in Bi₂Se₃ by over half."], "caution": "Some of these results are doubtful; see the notes after them.", "values": {"sites": {"Hf": {"Vzz_1e21_V_per_m2": -0.5, "asymmetry": 0.0, "isotope": "177Hf", "quadrupole_coupling_size_MHz": 40.8, "highest_NQR_line_MHz": 8.73}, "Pd1": {"Vzz_1e21_V_per_m2": null}, "Pd2": {"Vzz_1e21_V_per_m2": null}, "As": {"Vzz_1e21_V_per_m2": 6.79, "asymmetry": 0.0, "Vzz_axis": "along c", "isotope": "75As", "quadrupole_coupling_size_MHz": 51.1, "highest_NQR_line_MHz": 25.5}}}, "structure": {"cell": {"a": 4.018, "c": 7.035}, "sites": [["Hf", "1a", 0, 0, 0], ["Pd", "1c", 0.5, 0.5, 0], ["Pd", "4i", 0, 0.5, 0.2804], ["As", "1d", 0.5, 0.5, 0.5]], "relaxed_in": "r²SCAN", "starting_structure": "a calculated one from the Alexandria database"}, "ground_state": {"method": "r²SCAN", "program": "dft", "energy_above_hull_meV_per_atom": 0, "magnetic_order": "none"}, "notes_on_the_results": {"notes": ["In 10²¹ V/m², Vzz comes out as −7.01 (asymmetry 0.00) at Pd1 and −3.48 (asymmetry 0.48) at Pd2. That isn't given as a value, since it's what is left of large parts that cancel, on which our codes have disagreed.", "By Löwdin's projections, As's p orbital along the axis of Vzz holds 1.14 electrons, and the two across it 1.25 each on average. These counts move charge from anions to cations, so they compare only between sites with like neighbours, and to about 0.03 electron. In our tests an imbalance of under 0.2 electron followed the gradient poorly.", "At Hf, a coarser mesh of k-points may change the gradient by up to a quarter, or by 0.04 × 10²¹ V/m² where it is small."]}, "run_times": {"this_property": ["r²SCAN single point with electric field gradients (7 atoms, 3,468 k-points): 16 s on 16 vCPUs (AMD EPYC).", "r²SCAN single point with electric field gradients (7 atoms, 1,536 k-points): 26 s on 4 vCPUs (AMD EPYC).", "r²SCAN single point (7 atoms, 720 k-points): 18 s on 4 vCPUs (AMD EPYC).", "Together these used 7.2 vCPU-minutes."]}}